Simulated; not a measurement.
{"formula": "NiInCr4Se8", "space_group": "F-43m", "property": "shifts of the vibrations at Γ with pressure", "method": {"name": "harmonic modes at Γ, from force constants by displacements in r²SCAN, in cells with 2% less and more volume, with the shape and atoms relaxed, in the same magnetic order", "program": "The DFT code, with our own scripts for the modes and their slopes", "known_error": "We haven't tested a magnet's slopes against measurement, but in 14 insulators without moments, half of 62 measured slopes, all under 10 cm⁻¹ per GPa, were met within 0.4."}, "notes": ["A Grüneisen parameter is −d ln ν/d ln V, and a slope is that times the frequency over the bulk modulus, both at zero pressure and 0 K.", "In our tests, two codes' Grüneisen parameters differed by up to 0.15 for lines above 170 cm⁻¹, and mostly by up to 0.4 for those from 90 to 150, and none under 90 was compared. For a line near 90 cm⁻¹ that pressure softens fast, they were −5.9 and −4.4.", "Polar modes are taken at their transverse frequencies.", "The magnetic order lowers the symmetry, and so splits some lines. Their means are given.", "The remaining notes are on the crystal's structure and ground state.", "r²SCAN's large moments can open a gap in a chalcogenide or pnictide of Fe, Co or Ni that is really a metal, as FeSe is, though a real gap may also be over twice as wide.", "r²SCAN can choose the wrong magnetic order, or give one to a crystal that really has none."], "caution": "The crystal's structure or ground state is in some doubt; see the notes after the results.", "structure": {"cell": {"a": 10.596}, "sites": [["Ni", "4a", 0, 0, 0], ["In", "4c", 0.25, 0.25, 0.25], ["Cr", "16e", 0.6304, 0.6304, 0.6304], ["Se", "16e", 0.3895, 0.3895, 0.3895], ["Se", "16e", 0.8693, 0.8693, 0.8693]], "relaxed_in": "r²SCAN", "starting_structure": "a calculated one, made by putting other elements into a structure from the Materials Project or the Crystallography Open Database and relaxing it with the learned potential PET-OMat"}, "values": {"highest_mode_slope_cm-1_per_GPa": 5.1, "highest_mode_gruneisen_parameter": 1.3, "least_gruneisen_parameter_of_modes_from_50_cm-1": -0.1, "modes": [{"frequency_cm-1": 83, "symmetry": "T2", "allowed_in": "Raman and infrared", "gruneisen_parameter": -0.1, "slope_cm-1_per_GPa": -0.1, "kinetic_energy_and_motion": "In 46%, Se 43%"}, {"frequency_cm-1": 96, "symmetry": "T1", "allowed_in": "neither Raman nor infrared", "gruneisen_parameter": 0.0, "slope_cm-1_per_GPa": 0.0, "kinetic_energy_and_motion": "Se 73%, Cr 27%"}, {"frequency_cm-1": 106, "symmetry": "T2", "allowed_in": "Raman and infrared", "gruneisen_parameter": 1.1, "slope_cm-1_per_GPa": 1.6, "kinetic_energy_and_motion": "Se 44%, Ni 43%"}, {"frequency_cm-1": 140, "symmetry": "T1", "allowed_in": "neither Raman nor infrared", "gruneisen_parameter": 1.2, "slope_cm-1_per_GPa": 2.2, "kinetic_energy_and_motion": "Se 100%"}, {"frequency_cm-1": 145, "symmetry": "E", "allowed_in": "Raman", "gruneisen_parameter": 0.5, "slope_cm-1_per_GPa": 1.0, "kinetic_energy_and_motion": "Se 81%, Cr 19%"}, {"frequency_cm-1": 151, "symmetry": "E", "allowed_in": "Raman", "gruneisen_parameter": 0.9, "slope_cm-1_per_GPa": 1.8, "kinetic_energy_and_motion": "Se 91%"}, {"frequency_cm-1": 170, "symmetry": "T2", "allowed_in": "Raman and infrared", "gruneisen_parameter": 1.4, "slope_cm-1_per_GPa": 3.3, "kinetic_energy_and_motion": "Se 92%"}, {"frequency_cm-1": 190, "symmetry": "T2", "allowed_in": "Raman and infrared", "gruneisen_parameter": 2.72, "slope_cm-1_per_GPa": 7.1, "kinetic_energy_and_motion": "Ni 43%, Se 38%; stretches Ni–Se"}, {"frequency_cm-1": 199, "symmetry": "A1", "allowed_in": "Raman", "gruneisen_parameter": 1.2, "slope_cm-1_per_GPa": 3.3, "kinetic_energy_and_motion": "Se 84%, Cr 16%"}, {"frequency_cm-1": 226, "symmetry": "E", "allowed_in": "Raman", "gruneisen_parameter": 1.74, "slope_cm-1_per_GPa": 5.4, "kinetic_energy_and_motion": "Cr 72%, Se 28%; stretches Cr–Se"}, {"frequency_cm-1": 230, "symmetry": "T2", "allowed_in": "Raman and infrared", "gruneisen_parameter": 1.79, "slope_cm-1_per_GPa": 5.7, "kinetic_energy_and_motion": "Se 67%, In 28%"}, {"frequency_cm-1": 234, "symmetry": "A1", "allowed_in": "Raman", "gruneisen_parameter": 1.46, "slope_cm-1_per_GPa": 4.7, "kinetic_energy_and_motion": "Se 96%"}, {"frequency_cm-1": 237, "symmetry": "T1", "allowed_in": "neither Raman nor infrared", "gruneisen_parameter": 1.46, "slope_cm-1_per_GPa": 4.8, "kinetic_energy_and_motion": "Cr 73%, Se 27%; stretches Cr–Se"}, {"frequency_cm-1": 258, "symmetry": "T2", "allowed_in": "Raman and infrared", "gruneisen_parameter": 1.43, "slope_cm-1_per_GPa": 5.0, "kinetic_energy_and_motion": "Cr 75%, Se 24%; stretches Cr–Se"}, {"frequency_cm-1": 275, "symmetry": "A1", "allowed_in": "Raman", "gruneisen_parameter": 1.42, "slope_cm-1_per_GPa": 5.4, "kinetic_energy_and_motion": "Cr 80%, Se 20%; stretches Cr–Se"}, {"frequency_cm-1": 285, "symmetry": "T2", "allowed_in": "Raman and infrared", "gruneisen_parameter": 1.3, "slope_cm-1_per_GPa": 5.1, "kinetic_energy_and_motion": "Cr 70%, Se 30%; stretches Cr–Se"}], "bulk_modulus_GPa": 73}, "ground_state": {"method": "r²SCAN", "program": "dft", "energy_above_hull_meV_per_atom": 0, "magnetic_order": "antiferromagnetic"}, "notes_on_the_results": {"notes": ["A separate calculation of its harmonic spectrum, by frozen waves, found no imaginary mode at its own wavevectors.", "The remaining notes are on the crystal's structure and ground state.", "In its magnetic order, a distortion strains the crystal by up to 1.8% and shifts atoms by up to 0.07 Å, which is averaged out in the structure that is given."]}, "run_times": {"this_property": ["r²SCAN relaxation in a fixed cell, 7 runs (28 atoms, 64 k-points, spin-polarised): from 34 s (1 step) to 59 s (4 steps) on 16 vCPUs (AMD EPYC), summing to 5.3 min.", "r²SCAN finite-difference Γ-point phonons with their ground state, 3 runs (28 atoms, 64 k-points, spin-polarised): 24 to 35 min each on 16 vCPUs (Intel Xeon), summing to 85 min.", "Together these used 24 vCPU-hours."]}}